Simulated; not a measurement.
{"formula": "LaMg2Au4In", "space_group": "R-3m", "property": "orbital make-up of the electronic states", "method": {"name": "r²SCAN, with Löwdin's projections of the states", "program": "our DFT code", "known_error": "In our tests on 61 crystals, our DFT code and VASP agreed within 0.05 eV on a centre and 1 point on a share nine times in ten, but another choice of orbitals often changes a share by 10 to 60% of itself, and typically moves a centre by 0.1 eV, or by 0.3 for an early metal's d and 0.7 for a metal's p."}, "notes": ["Our DFT code projects the states on free atoms' orbitals, made orthogonal by Löwdin's method, and our own script averages over energy, so counts and shares are approximate.", "A shell's centre is the mean energy of the middle 80% of its filled states, over all its element's atoms, and its marks are the means around their 10% and 90% points. Its count includes its share of the bonds, so a formally empty shell has one too.", "Energies are from the Fermi level, and states are counted down to −12 eV, or −17 for La 5d, In 5s and In 5p. A shell may have gaps between its marks, so its centre is a mean and needn't be a level. Weight in a distant band can pull a mark far out, and the centre too.", "Densities of states are of both spins, and are converged to about 5%, except beside narrow peaks and in dips. Those at the Fermi level are averaged over about 0.1 eV, so beside a steep edge they take in its tail.", "The rest of the states lies in shells that aren't named, such as most elements' outer s, or in no orbital, as between the atoms. Most metals' empty p shells aren't projected on, so their neighbours' counts and shares take in part of that weight.", "The d shell of La is wide enough to take in part of the neighbours' states, so its weight in the filled states and at the Fermi level can be too high.", "The f shell of La is empty in the free atom, so its count is mixed in from other states, and its weight in the filled states and at the Fermi level depends much on the projection.", "These states are calculated without spin–orbit coupling, which would split Au 5d and In 5p."], "values": {"filled_shells": {"La 5d": {"electrons_per_atom": 2.2, "centre_eV": -2.3, "lower_mark_eV": -5.6, "upper_mark_eV": -0.2}, "La 4f": {"electrons_per_atom": 0.2, "centre_eV": -2.29, "lower_mark_eV": -5.3, "upper_mark_eV": -0.2}, "Au 5d": {"electrons_per_atom": 9.7, "centre_eV": -4.88, "lower_mark_eV": -5.8, "upper_mark_eV": -3.9}, "In 5s": {"electrons_per_atom": 1.5, "centre_eV": -5.64, "lower_mark_eV": -8.8, "upper_mark_eV": -1.3}, "In 5p": {"electrons_per_atom": 2.8, "centre_eV": -3.61, "lower_mark_eV": -7.0, "upper_mark_eV": -0.4}}, "states_at_the_fermi_level_per_eV_per_atom": 0.44, "mean_states_per_eV_per_atom_in_ranges_from_the_fermi_level": {"−1.5 to 0 eV": 0.35, "−0.3 to 0 eV": 0.46, "0 to 0.3 eV": 0.47, "0 to 1.5 eV": 0.39}, "shares_at_the_fermi_level_percent": {"La 5d": 32, "In 5p": 18, "Au 5d": 8, "In 5s": 3, "La 4f": 2, "the rest": 37}, "states_at_the_fermi_level_per_eV_per_atom_of_its_element": {"La 5d": 1.11, "La 4f": 0.087, "Au 5d": 0.07, "In 5s": 0.092, "In 5p": 0.64}}, "structure": {"cell": {"a": 4.595, "c": 28.077}, "sites": [["La", "3a", 0, 0, 0], ["Mg", "6c", 0, 0, 0.238], ["Au", "6c", 0, 0, 0.122], ["Au", "6c", 0, 0, 0.396], ["In", "3b", 0, 0, 0.5]], "relaxed_in": "r²SCAN", "starting_structure": "a calculated one from the Alexandria database"}, "ground_state": {"method": "r²SCAN", "program": "our DFT code", "energy_above_hull_meV_per_atom": 88, "magnetic_order": "none"}, "notes_on_the_results": {"notes": ["Within 1.5 eV of the Fermi level the density of states, per eV and atom and averaged over about 0.1 eV, is highest (0.49) at −0.20 eV. Within 1.5 eV of the Fermi level it is lowest (0.23) at −1.30 eV."]}, "run_times": {"this_property": ["Our DFT code, r²SCAN single point with density of states (8 atoms, 9×9×9 k-mesh, 17×17×17 k-mesh for the density of states): 32 s on 16 vCPUs (AMD EPYC)."]}}